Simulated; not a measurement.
{"formula": "Ca2TaNbN4", "space_group": "P2/m", "property": "relaxed structure and formation energy", "method": {"name": "r²SCAN", "program": "dft", "known_error": "On compounds other than oxides and halides in our tests, it missed measured formation enthalpies by 0.06 eV per atom and volumes by 1.6% on average. Its competing phases and elements may have used any of our builds. Put on one zero, their energies agreed within 0.13 meV per atom in nine of ten, but about one magnetic run in fifty ended in another state."}, "notes": ["A learned potential took the relaxation's first steps, and DFT finished it. No distortion of lower symmetry was looked for, except any that an order of spins or orbitals brings, so the crystal may be unstable against one.", "The values with spin–orbit coupling rest on a further run, with no atom moved. All the others leave it out.", "The hull is built from a list of measured and predicted phases of these elements, in the same method. Most of those were relaxed by a learned potential and then loosely by DFT, which in a few left the potential's cell as it was.", "In our tests the cohesive energies of 22 transition metals missed by 0.4 eV per atom on average, and a compound carries its elements' errors in proportion.", "The states at the Fermi level are averaged over about 0.1 eV.", "A label such as Ca1 counts that element's sites, in the structure's order.", "Through its 6 N, Ca1 shares edges with 6 Ca, 4 Ta and 2 Nb, and corners with 6 Nb. Through its 6 N, Ca2 shares edges with 6 Ca, 2 Ta and 4 Nb, and corners with 6 Ta. Through its 6 N, Ta shares edges with 6 Ca, 2 Ta and 4 Nb, and corners with 6 Ca. Through its 6 N, Nb shares edges with 6 Ca, 4 Ta and 2 Nb, and corners with 6 Ca.", "The formation energy is relative to fcc Ca, bcc Ta, bcc Nb and N₂ molecules.", "Our list of phases has no other structure of this formula, so none was compared."], "values": {"formation_energy_eV_per_atom": -1.409, "energy_above_hull_meV_per_atom": 36, "cohesive_energy_eV_per_atom": 6.12, "band_gap_eV": 0.0, "states_at_fermi_level_per_eV_per_atom": 0.35, "unenhanced_sommerfeld_coefficient_mJ_per_K2_per_mol_of_atoms": 0.82, "density_g_per_cm3": 7.06, "volume_Å3_per_atom": 12.06, "magnetic_order": "none", "formation_energy_with_spin_orbit_eV_per_atom": -1.406, "band_gap_with_spin_orbit_eV": 0.0, "states_at_fermi_level_with_spin_orbit_per_eV_per_atom": 0.35, "dimensions_of_bonding": 3, "is_polar": false, "nearest_neighbours_Å": {"Ta–N": 2.16, "Nb–N": 2.19, "Ca–N": 2.41}, "neighbours": {"Ca1": "6 N at 2.41 Å [CaN₆ octahedron, angles 81 to 99°]", "Ca2": "6 N (4 at 2.43 and 2 at 2.44 Å) [CaN₆ octahedron, angles 81 to 99°]", "Ta": "6 N (2 at 2.16 and 4 at 2.17 Å), 2 Ta at 3.17 Å and 4 Nb at 3.17 Å [TaN₆ octahedron, angles 86 to 94°]", "Nb": "6 N (4 at 2.19 and 2 at 2.20 Å), 2 Nb at 3.17 Å and 4 Ta at 3.17 Å [NbN₆ octahedron, angles 86 to 94°]", "N1": "2 Ta at 2.17 Å, 1 Nb at 2.20 Å and 3 Ca (1 at 2.41 and 2 at 2.43 Å)", "N2": "1 Ta at 2.16 Å, 2 Nb at 2.19 Å and 3 Ca (2 at 2.41 and 1 at 2.44 Å)"}, "shortest_distances_of_other_pairs_Å": {"Ca–Ca": 3.17, "Ca–Ta": 3.32, "Ca–Nb": 3.32}, "lowest_mixture_of_other_formulas": [{"formula": "Ca2TaN3", "space_group": "Cmc2_1", "share_of_atoms": 0.75, "formation_energy_eV_per_atom": -1.48, "structure_is_by_analogy": true}, {"formula": "NbN", "space_group": "P-62m", "share_of_atoms": 0.25, "formation_energy_eV_per_atom": -1.338, "structure_is_by_analogy": true}], "energy_above_that_mixture_meV_per_atom": 36}, "structure": {"cell": {"a": 5.494, "b": 3.167, "c": 5.84, "beta": 108.27}, "sites": [["Ca", "1a", 0, 0, 0], ["Ca", "1e", 0.5, 0.5, 0], ["Ta", "1f", 0, 0.5, 0.5], ["Nb", "1g", 0.5, 0, 0.5], ["N", "2m", 0.2332, 0, 0.7127], ["N", "2n", 0.2578, 0.5, 0.2859]], "relaxed_in": "r²SCAN", "before_relaxation": {"source": "a calculated one from the Alexandria database", "space_group": "P2/m", "cell": {"a": 5.524, "b": 3.19, "c": 5.879, "beta": 108.26}, "sites": [["Ca", "1a", 0, 0, 0], ["Ca", "1e", 0.5, 0.5, 0], ["Ta", "1f", 0, 0.5, 0.5], ["Nb", "1g", 0.5, 0, 0.5], ["N", "2m", 0.2333, 0, 0.7136], ["N", "2n", 0.2557, 0.5, 0.284]]}}, "notes_on_the_results": {"notes": ["No lower state came from starting with parallel or opposed spins."]}, "run_times": {"relaxation_and_ground_state": ["The learned potential PET-MAD, first guess at the structure, which DFT may not use (8 atoms): 12 s on 4 vCPUs (Intel Xeon).", "r²SCAN single point, 8 runs (8 atoms): from 9 s (100 k-points, spin-polarised) to 17 s (336 k-points, spin-polarised, light settings) on 4 vCPUs (AMD EPYC), summing to 99 s.", "r²SCAN single point, 5 runs: from 8 s (8 atoms, 896 k-points) to 16 s (16 atoms, 168 k-points, spin-polarised, light settings) on 16 vCPUs (AMD EPYC), summing to 66 s.", "r²SCAN relaxation, 2 runs (8 atoms): 10 s (384 k-points, 5 steps) and 16 s (896 k-points, 6 steps) on 16 vCPUs (AMD EPYC).", "r²SCAN single point with band energies (8 atoms, 420 k-points, bands at 594 k-points): 11 s on 16 vCPUs (AMD EPYC).", "r²SCAN single point with density of states (8 atoms, 250 k-points, 2,000-point k-mesh for the density of states): 10 s on 16 vCPUs (AMD EPYC).", "r²SCAN+SOC single point with density of states (8 atoms, 250 k-points, 2,000-point k-mesh for the density of states): 37 s on 16 vCPUs (AMD EPYC).", "Together these used 47 vCPU-minutes."]}}